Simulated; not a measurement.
{"formula": "FrGdHgSe3", "space_group": "Cmcm", "property": "electric field gradients and quadrupole couplings", "method": {"name": "r²SCAN+rVV10", "program": "dft", "known_error": "These runs use the DFT code's usual PAW data, as the ground state did."}, "notes": ["The gradients are for atoms at rest. Vzz is the tensor's principal value of largest size. A coupling is the size of eQVzz/h, for the isotope's tabulated quadrupole moment Q (Stone, IAEA, INDC(NDS)-0833, 2021). A site's number counts its element's sites in the structure's order.", "Spin–orbit coupling is left out, which can move the gradients at and beside Gd and Hg. In our tests it moved some heavy elements' by next to nothing, and Bi's in Bi₂Se₃ by over half.", "The gradient at Gd is less sure than the known error says: in our tests on three metals, Gd's was 0.4 to 1.6 times the measured one.", "We haven't compared a gradient at Fr and Hg with measurement, so the known error doesn't cover it.", "The gradients are those of the magnetic state, whose order, uneven filling of the orbitals or slight distortion can give a site a gradient or an asymmetry that the structure's symmetry forbids. Where it makes a site's atoms differ, the largest is given. An NQR line leaves out the hyperfine field of that order, which would split it.", "The remaining notes are on the crystal's structure and ground state.", "Nearly all the compounds of Fr from which the hull is built are copies of like elements' compounds, so a missing competing phase is likelier than usual.", "The gap in r²SCAN+rVV10 is typically 20 to 30% too narrow, by our tests.", "With spin–orbit coupling a gap in r²SCAN+rVV10 is usually too narrow, so it needn't be nearer the real one than the gap without.", "r²SCAN+rVV10 can choose the wrong magnetic order, or give one to a crystal that really has none."], "caution": "The crystal's structure or ground state is in some doubt; see the notes after the results.", "values": {"sites": {"Fr": {"Vzz_1e21_V_per_m2": 14.3, "asymmetry": 0.1}, "Gd": {"Vzz_1e21_V_per_m2": 7.07, "asymmetry": 0.2, "isotope": "155Gd", "quadrupole_coupling_size_MHz": 217, "highest_NQR_line_MHz": 109}, "Hg": {"Vzz_1e21_V_per_m2": -19.0, "asymmetry": 0.23, "Vzz_axis": "along c", "isotope": "201Hg", "quadrupole_coupling_size_MHz": 178, "highest_NQR_line_MHz": 89.8}, "Se1": {"Vzz_1e21_V_per_m2": -13.5, "asymmetry": 0.64}, "Se2": {"Vzz_1e21_V_per_m2": 26.0, "asymmetry": 0.06}}}, "structure": {"cell": {"a": 4.277, "b": 16.136, "c": 11.111}, "sites": [["Fr", "4c", 0, 0.257, 0.25], ["Gd", "4a", 0, 0, 0], ["Hg", "4c", 0, 0.548, 0.25], ["Se", "4c", 0, 0.9417, 0.25], ["Se", "8f", 0, 0.3793, 0.5414]], "relaxed_in": "r²SCAN+rVV10", "starting_structure": "a guess, made by putting other elements into another crystal's structure, with its cell estimated from like compounds, by learned potentials and a fit to DFT's volumes"}, "ground_state": {"method": "r²SCAN+rVV10", "program": "dft", "energy_above_hull_meV_per_atom": 0, "magnetic_order": "antiferromagnetic"}, "notes_on_the_results": {"notes": ["The remaining notes are on the crystal's structure and ground state.", "The ground state's band edges weren't searched for again with spin–orbit coupling, so its gap with that may be too wide."]}, "run_times": {"this_property": ["r²SCAN+rVV10 single point with electric field gradients (24 atoms, 72 k-points, spin-polarised): 3.3 min on 16 vCPUs (Intel Xeon)."]}}